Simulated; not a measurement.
{"formula": "Ti12ZnIn3", "space_group": "P4/mmm", "property": "plasma frequency and Fermi velocity", "method": {"name": "r²SCAN", "program": "The DFT code and BoltzTraP2 26.3.1", "known_error": "In our tests on 28 metals, its plasma frequencies missed the measured ones by 13% in the median and were mostly too high, most of all in the magnets Fe and FeSn, at 1.7 and 2.6 times the measured."}, "notes": ["BoltzTraP2 interpolated the bands from 198 irreducible k-points. The sums over the Fermi surface are at 300 K, without spin–orbit coupling. The plasma frequency is Drude's, unscreened. All electrons are taken to have one mean free path λ, which isn't calculated. Correlations that make electrons heavier are left out.", "These are the figures of the magnetic order that is given, and can change much with that order.", "The remaining notes are on the crystal's structure and ground state.", "r²SCAN can give a metal moments that are too large, or that the real one lacks, and can choose the wrong order."], "structure": {"cell": {"a": 4.182, "c": 16.628}, "sites": [["Ti", "1a", 0, 0, 0], ["Ti", "1b", 0, 0, 0.5], ["Ti", "2g", 0, 0, 0.2433], ["Ti", "4i", 0, 0.5, 0.1163], ["Ti", "4i", 0, 0.5, 0.3719], ["Zn", "1c", 0.5, 0.5, 0], ["In", "1d", 0.5, 0.5, 0.5], ["In", "2h", 0.5, 0.5, 0.2445]], "relaxed_in": "r²SCAN", "starting_structure": "a calculated one from the Alexandria database"}, "values": {"plasma_frequency_eV": 2.59, "rms_fermi_velocity_1e5_m_per_s": 2.73, "resistivity_times_mean_free_path_1e-16_ohm_m2": 22.1, "lowest_plasma_frequency_eV": 2.42, "highest_plasma_frequency_eV": 2.68, "resistivity_times_mean_free_path_along_best_axis_1e-16_ohm_m2": 20.4, "resistivity_times_mean_free_path_along_worst_axis_1e-16_ohm_m2": 26.4, "spin_polarisation_of_current_percent": 17}, "ground_state": {"method": "r²SCAN", "program": "dft", "energy_above_hull_meV_per_atom": 14, "magnetic_order": "ferromagnetic"}, "notes_on_the_results": {"notes": ["The plasma frequency is 2.68 eV in the ab plane and 2.42 along c, with a root mean square of 2.59.", "The resistivity times λ is 20.4 × 10⁻¹⁶ Ω m² in the ab plane and 26.4 along c, with a harmonic mean of 22.1.", "The mean plasma frequency is 1.99 eV for the majority spin and 1.67 eV for the minority spin, which add in squares. In these sums the two spins have 0.42 and 0.21 states per eV and atom, with root-mean-square velocities of 2.56 and 3.04 × 10⁵ m/s. With one relaxation time, the current's spin polarisation is 17%, in favour of the majority spin."]}, "run_times": {"this_property": ["r²SCAN single point with band energies, 5 runs (16 atoms, 726 k-points, spin-polarised): from 40 s (bands at 40 k-points) to 93 s (bands at 320 k-points) on 16 vCPUs (AMD EPYC), summing to 5.1 min.", "BoltzTraP2, band interpolation and Boltzmann transport, 3 runs (16 atoms): from 5 s (26 bands, 40 irreducible k-points) to 6 s (25 bands, 84 irreducible k-points) on 4 vCPUs (AMD EPYC), summing to 16 s.", "Together these used 83 vCPU-minutes."]}}